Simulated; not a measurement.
{"formula": "K2PdSe2", "space_group": "Immm", "property": "Seebeck coefficient against doping and temperature", "of": {"carriers": "holes"}, "method": {"name": "Boltzmann equation at a constant relaxation time, on r²SCAN's bands with spin–orbit coupling and without rVV10", "program": "The DFT code and BoltzTraP2 26.3.1", "known_error": "In our only tests with gaps over 1 eV in r²SCAN, on three oxides and TiCoSb, whose gaps reach 2.2 eV, it fell short of all 14 measured coefficients, typically by a third."}, "notes": ["BoltzTraP2 interpolated the bands from 575 k-points that symmetry leaves distinct, and misses further points near the edges by about 1 meV.", "Each mass is that of one parabolic band with as many holes and the same conductivity or Seebeck coefficient. Those are of the holes alone, and count the undoped crystal's own among them.", "While one sign of carrier conducts, the coefficient depends on how the relaxation time changes with energy, and not on its length. The second set of values has scattering in proportion to the density of states, which in doped crystals missed measurements by more, nearly always falling short, and sometimes had the wrong sign.", "Doping only moves the Fermi level in the static crystal's bands, which is crude at 10²¹ per cm³. Phonon drag and polarons are left out, and whether the crystal can be so doped or so heated isn't calculated."], "caution": "Some of these results are doubtful; see the notes after them.", "structure": {"cell": {"a": 3.752, "b": 7.364, "c": 9.572}, "sites": [["K", "4i", 0, 0, 0.3033], ["Pd", "2b", 0, 0.5, 0.5], ["Se", "4g", 0, 0.2227, 0]], "relaxed_in": "r²SCAN+rVV10", "starting_structure": "a calculated one from the Materials Project"}, "values": {"net_doping_per_cm3": [1e+18, 1e+19, 1e+20, 1e+21], "seebeck_coefficient_microvolt_per_K": {"300 K": [732, 535, 340, 154], "600 K": [800, 604, 406, 209], "900 K": [-99, 581, 437, 240]}, "seebeck_coefficient_with_scattering_by_density_of_states_microvolt_per_K": {"300 K": [624, 427, 244, 128], "600 K": [752, 564, 368, 189], "900 K": [-500, 424, 418, 228]}, "seebeck_coefficient_by_axis_microvolt_per_K": {"a": {"300 K": [753, 555, 358, 161], "600 K": [806, 610, 411, 211], "900 K": [32, 598, 439, 240]}, "b": {"300 K": [684, 486, 295, 133], "600 K": [781, 589, 392, 203], "900 K": [-380, 515, 436, 243]}, "c": {"300 K": [693, 495, 302, 127], "600 K": [770, 573, 375, 180], "900 K": [585, 601, 409, 212]}}, "conductivity_over_relaxation_time_1e18_per_ohm_m_s": {"300 K": [0.014, 0.14, 1.4, 14], "600 K": [0.013, 0.13, 1.3, 13], "900 K": [0.048, 0.13, 1.2, 12]}, "conductivity_over_relaxation_time_by_axis_1e18_per_ohm_m_s": {"a": {"300 K": [0.029, 0.29, 3.0, 32], "600 K": [0.03, 0.3, 3.0, 30], "900 K": [0.093, 0.3, 2.9, 28]}, "b": {"300 K": [0.011, 0.11, 1.0, 8.1], "600 K": [0.0079, 0.079, 0.78, 7.3], "900 K": [0.049, 0.078, 0.71, 6.8]}, "c": {"300 K": [0.002, 0.02, 0.2, 1.6], "600 K": [0.0014, 0.014, 0.14, 1.3], "900 K": [0.0022, 0.012, 0.12, 1.1]}}, "undoped_seebeck_coefficient_microvolt_per_K": {"600 K": -527, "900 K": -366}, "undoped_seebeck_coefficient_with_scattering_by_density_of_states_microvolt_per_K": {"600 K": -847, "900 K": -592}, "undoped_seebeck_coefficient_by_axis_microvolt_per_K": {"a": {"600 K": -393, "900 K": -266}, "b": {"600 K": -766, "900 K": -541}, "c": {"600 K": 463, "900 K": 424}}, "undoped_conductivity_over_relaxation_time_1e18_per_ohm_m_s": {"600 K": 0.0011, "900 K": 0.057}, "undoped_conductivity_over_relaxation_time_by_axis_1e18_per_ohm_m_s": {"a": {"600 K": 0.0021, "900 K": 0.1}, "b": {"600 K": 0.0013, "900 K": 0.066}, "c": {"600 K": 4.1e-05, "900 K": 0.0016}}, "undoped_carriers_of_each_sign_per_cm3": {"600 K": 2e+16, "900 K": 1e+18}, "fermi_level_below_the_valence_band_top_eV": {"300 K": [-0.14, -0.08, -0.02, 0.06], "600 K": [-0.35, -0.23, -0.11, 0.03], "900 K": [-0.53, -0.39, -0.21, -0.02]}, "conductivity_mass_in_electron_masses": {"300 K": [2.0, 2.0, 2.0, 2.0], "600 K": [2.1, 2.1, 2.1, 2.2], "900 K": [2.3, 2.3, 2.3, 2.3]}, "seebeck_mass_in_electron_masses": {"300 K": [6.4, 6.4, 6.5, 6.4], "600 K": [5.5, 5.5, 5.4, 5.2], "900 K": [4.7, 4.7, 4.7, 4.5]}, "highest_power_factor_over_relaxation_time_1e10_W_per_m_K2_s": {"300 K": 33, "600 K": 56, "900 K": 69}, "doping_at_that_power_factor_per_cm3": {"300 K": 9e+20, "600 K": 1e+21, "900 K": 1e+21}, "seebeck_coefficient_at_that_power_factor_microvolt_per_K": {"300 K": 164, "600 K": 209, "900 K": 240}, "gap_of_these_bands_eV": 1.04}, "ground_state": {"method": "r²SCAN+rVV10", "program": "dft", "energy_above_hull_meV_per_atom": 0, "magnetic_order": "none"}, "notes_on_the_results": {"notes": ["The undoped crystal's own electrons and holes change the coefficient by 10 μV/K or more up to 10¹⁹ per cm³ at 900 K, and the second set's often at heavier doping and lower temperature too. Those values, of which some even have their sign reversed, hang on the gap, and on giving electrons and holes the same relaxation time. r²SCAN usually makes a gap too narrow. HSE06 gives these bands a gap of 1.62 eV.", "The bands have a gap of 1.04 eV, against a gap of 1.05 eV without spin–orbit coupling.", "Within 0.3 eV of their top, the valence bands have maxima at the zone-boundary point k = (0, 0, 1) (one valley), at the zone-boundary point k = (0.5, 0, 0.5) (one valley, 0.05 eV lower) and at Γ (one valley, 0.17 eV lower). Here k is in the reciprocal axes of the conventional cell. Valleys with a barrier of under 15 meV between them count as one.", "The undoped values hang on the gap, and the coefficient above all on the assumption that electrons and holes have the same relaxation time. At 600 K they hold only for a perfect crystal, since a real one's defects can outnumber so few carriers. At 600 K the coefficient can be tens of μV/K off, since the sums count no state over 18 kT from the Fermi level. At 300 K the gap is too wide for the sums to give them.", "The values without an axis are for grains of all orientations side by side. It can conduct under 5% as well along c as it does at best, so the coefficient there is of little use, and a few carriers of the other sign can set it.", "The highest power factor is sought among the dopings of 10¹⁷ to 10²¹ per cm³ that give the coefficient the carriers' own sign, and leave the Fermi level within 0.5 eV of the gap. At 600 and 900 K it is still rising at one of those limits.", "The remaining notes are on the crystal's structure and ground state.", "Learned potentials relaxed some other structures of this formula and put them higher, and DFT didn't calculate them, so one may still be lower.", "At its size, the gap in r²SCAN+rVV10 is typically 20 to 40% too narrow, by our tests, and can be under half the real one."]}, "run_times": {"this_property": ["r²SCAN single point, 2 runs (5 atoms): 5 s (72 k-points) and 8 s (288 k-points) on 4 vCPUs (AMD EPYC).", "r²SCAN single point with band energies, 3 runs (5 atoms, 72 k-points): from 7 s (bands at 55 k-points) to 9 s (bands at 102 k-points) on 4 vCPUs (AMD EPYC), summing to 23 s.", "r²SCAN+SOC single point with band energies, 3 runs (5 atoms, 72 k-points): from 8 s (bands at 54 k-points) to 24 s (bands at 292 k-points) on 16 vCPUs (AMD EPYC), summing to 49 s.", "BoltzTraP2, band interpolation and Boltzmann transport (5 atoms, 5 bands, 575 irreducible k-points): 5 s on 4 vCPUs (AMD EPYC).", "BoltzTraP2, band interpolation and search for valleys (5 atoms, 5 bands, 575 irreducible k-points): 3 s on 4 vCPUs (AMD EPYC).", "Together these used 16 vCPU-minutes."]}}